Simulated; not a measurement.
{"material": "amorphous SiO₂/largely crystalline HfO₂ with an oxide layer of 75% Zr and 25% Na", "family": "dipole layers between amorphous silica and largely crystalline hafnia", "design": {"dopant": "Zr", "codopant": "Na", "share": 25}, "added_cations_1e14_per_cm2": {"Na": 1.81, "Zr": 5.44}, "method": "Learned potentials made this structure. NEP89 quenched the two films, and PET-MAD relaxed them, and then, with every mass set to 25 u, melted the middle of the stack at 5000 K, held it at 3200 K for 4.5 ps, cooled it to 1400 K in 9 ps and then to 100 K, and relaxed it. r²SCAN at 500 eV (PAW, Γ point, dipole correction) then relaxed it for up to 12 steps, towards 0.12 eV/Å. Atoms tagged 0 stayed where the potentials put them, and those tagged 2 moved as one body. The undoped stacks' and crystalline oxides' values were calculated beforehand in the DFT code, with the same PAW files. A threshold shift is the vacuum step of a blank, which is the same stack with a layer of HfO₂, less this stack's.", "check_against_measurements": "This method missed its check: for six elements, differences between mean shifts were 0.32 V off, where 0.25 was allowed and predicting no change gives 0.44. That supports a large change's direction, and not its size. The other quantities are unchecked. No measured shift was compared for Na. No measured shift was compared for Zr.", "limits": "There is no silicon channel, gate metal or fixed charge, and the layer was put at the interface by hand. The potentials have no explicit long-range electrostatics. PET-MAD's energies favour large dipoles more than r²SCAN's do, so it probably exaggerates differences between layers. The slab's free faces can set its gap. The melt's height is fixed by an assumed volume for each oxide, which the added thickness mostly repeats.", "note": "This is one small glass. Its step scatters from glass to glass by 0.6 to 1.2 V, depending on the layer, so only the mean of many is a prediction. A state's shares are as the DFT code divides it among the atoms, and another division would give other shares.", "zero_of_the_shifts": "The blank only adds HfO₂ to HfO₂, which should shift nothing, yet its vacuum step lies 0.26 ± 0.05 V from that of the stack with no layer, for an unknown cause. So the zero of these shifts is unsure by about that much, and those from the blank were mostly more negative than the measured ones.", "threshold_shift_of_all_cells_V": {"mean": -0.462, "standard_error": 0.076, "cells": 128, "mean_from_the_stack_with_no_layer": -0.198}, "r2SCAN": {"vacuum_step_hafnia_less_silica_eV": -1.282, "slab_gap_eV": 4.252, "highest_filled_state_shares": {"O": 0.95, "Si": 0.01, "Hf": 0.02, "Na": 0.0, "Zr": 0.02}, "lowest_empty_state_shares": {"O": 0.32, "Si": 0.01, "Hf": 0.17, "Na": 0.0, "Zr": 0.49}, "threshold_shift_V": -0.42, "largest_force_left_eV_per_angstrom": 0.23, "dopants": {"Na": {"effective_coordination_number": 5.02, "oxygen_bond_angstrom": 2.434, "share_of_its_oxygens_on_Si": 0.67, "share_of_its_oxygens_on_Hf": 0.56}, "Zr": {"effective_coordination_number": 5.24, "oxygen_bond_angstrom": 2.091, "share_of_its_oxygens_on_Si": 0.43, "share_of_its_oxygens_on_Hf": 0.52}}, "Si_O_Si_bridges": 42, "oxygens_on_one_Si": 12, "O_O_bonds": 0}, "structure_from_the_learned_potentials": {"cell_angstrom": [10.5, 10.5, 29.0], "elements": "O O O O O Si Si Si Si O Si Si O O O O O O O O Si Si O O Si Si O O O O Si O O Si Si O O Si O O Si Si Si Si O Si O O O O O O Si Si O O O Si O O O O O Si O O O O O Si O O Hf O Hf Hf Hf Hf O O O O O O O O O O O Hf O O O O O O O O O O O O O O Hf Hf Hf O O O O O Hf Hf Hf O O O O O Hf Hf Hf Hf Hf Hf O Hf O Hf Hf O O O O O Hf Hf O O Hf O O O Na Zr O Zr Na O O Zr O O O O Zr O Zr O O Zr O O O", "tags": "011010011110010011100101011000111100001111111011100001110000000000111001221111211121211221222121121212211212212121211212122122221122111121222112111111111111111111111", "positions_angstrom": [[1.5, 6.109, 8.724], [0.082, 1.88, 11.657], [2.492, 7.97, 12.092], [9.453, 1.032, 5.397], [7.799, 6.746, 12.713], [4.208, 8.184, 6.402], [9.647, 2.476, 6.192], [6.476, 6.199, 11.952], [0.864, 8.358, 11.739], [3.965, 9.443, 10.754], [7.194, 4.241, 9.705], [3.072, 6.487, 8.591], [7.533, 4.379, 8.093], [9.94, 4.883, 12.246], [8.498, 3.562, 5.779], [2.8, 2.696, 7.716], [2.198, 1.588, 9.988], [0.688, 3.811, 10.119], [3.899, 9.173, 14.132], [9.347, 2.106, 7.755], [7.524, 4.675, 6.507], [9.831, 4.506, 10.692], [7.769, 8.031, 7.836], [2.235, 3.229, 12.107], [6.704, 9.218, 7.866], [0.109, 6.792, 9.07], [6.493, 10.132, 14.567], [3.265, 4.152, 5.632], [8.193, 6.123, 6.123], [9.105, 8.671, 5.596], [1.339, 2.59, 10.943], [3.61, 4.046, 14.185], [9.182, 0.445, 9.933], [6.041, 2.209, 11.531], [9.963, 10.041, 5.909], [0.976, 9.902, 5.389], [5.645, 8.907, 6.681], [2.952, 1.328, 8.581], [6.002, 0.629, 11.024], [4.647, 2.412, 12.31], [5.116, 9.442, 15.166], [3.91, 7.887, 11.21], [9.812, 0.475, 11.479], [3.351, 2.788, 13.164], [9.563, 5.769, 9.695], [2.338, 2.895, 6.16], [0.576, 9.93, 11.573], [3.638, 6.778, 10.076], [6.751, 5.654, 10.414], [3.351, 7.867, 7.755], [0.69, 3.065, 6.027], [9.98, 10.101, 7.531], [4.397, 5.188, 6.27], [5.086, 10.306, 9.981], [5.989, 9.147, 9.31], [5.334, 7.457, 11.895], [5.934, 4.643, 6.067], [2.359, 10.478, 6.004], [3.961, 5.355, 7.838], [3.424, 9.337, 5.582], [2.252, 0.192, 7.636], [2.692, 1.472, 5.41], [4.458, 0.77, 8.845], [8.807, 7.499, 6.729], [10.143, 7.243, 7.592], [4.354, 6.725, 5.655], [0.421, 7.808, 10.294], [8.525, 3.614, 10.386], [6.091, 3.117, 10.165], [9.003, 0.622, 8.312], [7.481, 0.161, 7.883], [0.367, 7.932, 13.218], [3.928, 4.997, 23.182], [5.078, 3.246, 23.607], [8.049, 8.496, 19.468], [5.248, 3.436, 18.22], [10.494, 6.651, 17.331], [10.365, 10.048, 17.004], [10.328, 3.256, 23.611], [1.357, 10.266, 20.044], [3.844, 2.99, 19.533], [1.34, 3.268, 19.939], [2.636, 3.254, 23.558], [9.28, 6.97, 19.029], [5.398, 4.998, 21.793], [6.916, 3.332, 19.852], [9.462, 4.855, 17.837], [5.397, 8.499, 21.79], [10.324, 10.255, 23.606], [5.35, 10.031, 18.253], [7.882, 10.253, 23.556], [7.924, 8.503, 21.599], [5.399, 1.501, 21.788], [1.329, 3.098, 15.922], [2.633, 10.251, 23.553], [6.689, 10.174, 19.944], [2.911, 1.546, 14.092], [2.677, 1.506, 21.598], [6.744, 8.462, 17.957], [2.675, 8.505, 21.594], [9.625, 8.258, 16.394], [5.075, 10.25, 23.603], [5.072, 6.748, 23.606], [6.183, 1.475, 18.149], [5.418, 6.771, 17.565], [1.263, 10.256, 22.08], [2.326, 1.508, 19.481], [7.926, 5.002, 21.601], [10.324, 6.752, 23.607], [4.348, 5.356, 18.758], [7.881, 6.756, 23.556], [6.674, 5.043, 17.854], [6.516, 3.25, 22.081], [7.857, 1.447, 19.334], [1.266, 3.256, 22.082], [4.475, 10.445, 16.377], [6.841, 6.731, 19.927], [7.928, 1.505, 21.6], [1.781, 6.738, 19.989], [7.885, 3.253, 23.558], [2.565, 4.892, 19.49], [3.926, 8.499, 23.179], [9.176, 8.503, 23.184], [8.027, 5.147, 19.308], [6.512, 6.75, 22.082], [9.179, 5.002, 23.185], [2.632, 6.755, 23.549], [3.931, 1.499, 23.182], [1.099, 8.42, 17.96], [9.047, 5.298, 13.98], [6.514, 10.251, 22.081], [0.147, 8.505, 21.794], [3.799, 2.838, 16.875], [9.34, 0.982, 15.887], [1.416, 1.016, 17.69], [4.614, 5.364, 16.19], [9.18, 1.505, 23.185], [2.433, 8.617, 19.408], [0.149, 1.508, 21.794], [2.677, 5.0, 21.596], [1.261, 6.754, 22.078], [7.374, 5.565, 15.077], [1.716, 5.343, 17.674], [0.147, 5.004, 21.792], [7.688, 8.01, 15.192], [5.797, 4.418, 14.716], [2.236, 6.765, 15.37], [2.6, 4.835, 15.866], [7.052, 9.256, 12.293], [6.435, 2.62, 15.236], [10.32, 5.494, 15.525], [9.875, 3.242, 16.485], [8.774, 0.236, 12.69], [8.982, 3.328, 14.646], [1.469, 9.973, 15.567], [7.199, 2.358, 12.62], [7.832, 1.435, 14.319], [3.74, 0.012, 19.248], [2.671, 1.323, 16.029], [5.449, 8.002, 15.871], [9.093, 2.392, 18.212], [2.042, 8.429, 14.394], [9.044, 10.154, 18.714], [4.181, 8.141, 18.445], [5.826, 4.994, 12.804]]}, "structure_after_r2SCAN": {"cell_angstrom": [10.5, 10.5, 29.0], "elements": "O O O O O Si Si Si Si O Si Si O O O O O O O O Si Si O O Si Si O O O O Si O O Si Si O O Si O O Si Si Si Si O Si O O O O O O Si Si O O O Si O O O O O Si O O O O O Si O O Hf O Hf Hf Hf Hf O O O O O O O O O O O Hf O O O O O O O O O O O O O O Hf Hf Hf O O O O O Hf Hf Hf O O O O O Hf Hf Hf Hf Hf Hf O Hf O Hf Hf O O O O O Hf Hf O O Hf O O O Na Zr O Zr Na O O Zr O O O O Zr O Zr O O Zr O O O", "tags": "011010011110010011100101011000111100001111111011100001110000000000111001221111211121211221222121121212211212212121211212122122221122111121222112111111111111111111111", "positions_angstrom": [[1.5, 6.109, 8.724], [0.047, 1.872, 11.642], [2.389, 7.976, 11.941], [9.453, 1.032, 5.397], [7.8, 6.743, 12.49], [4.208, 8.184, 6.402], [9.647, 2.476, 6.192], [6.436, 6.245, 11.773], [0.745, 8.317, 11.655], [3.953, 9.497, 10.746], [7.123, 4.284, 9.665], [3.072, 6.487, 8.591], [7.533, 4.379, 8.093], [10.045, 4.841, 12.127], [8.498, 3.562, 5.779], [2.8, 2.696, 7.716], [2.102, 1.522, 9.937], [0.514, 3.684, 9.892], [3.847, 8.999, 13.772], [9.347, 2.106, 7.755], [7.524, 4.675, 6.507], [9.785, 4.484, 10.594], [7.769, 8.031, 7.836], [2.11, 3.345, 11.904], [6.704, 9.218, 7.866], [0.098, 6.782, 9.039], [6.386, 10.048, 14.334], [3.265, 4.152, 5.632], [8.193, 6.123, 6.123], [9.105, 8.671, 5.596], [1.23, 2.575, 10.808], [3.746, 3.788, 13.833], [9.159, 0.448, 9.918], [5.902, 2.198, 11.405], [9.963, 10.041, 5.909], [0.976, 9.902, 5.389], [5.645, 8.907, 6.681], [2.952, 1.328, 8.581], [6.117, 0.625, 10.936], [4.348, 2.213, 11.744], [4.984, 9.34, 14.856], [3.883, 7.938, 11.175], [9.731, 0.507, 11.463], [3.243, 2.649, 12.8], [9.536, 5.767, 9.642], [2.338, 2.895, 6.16], [0.381, 9.875, 11.667], [3.642, 6.798, 10.063], [6.666, 5.749, 10.214], [3.351, 7.867, 7.755], [0.69, 3.065, 6.027], [9.98, 10.101, 7.531], [4.397, 5.188, 6.27], [5.105, 10.311, 9.969], [5.976, 9.127, 9.301], [5.33, 7.521, 11.817], [5.934, 4.643, 6.067], [2.359, 10.478, 6.004], [3.961, 5.355, 7.838], [3.424, 9.337, 5.582], [2.252, 0.192, 7.636], [2.692, 1.472, 5.41], [4.458, 0.77, 8.845], [8.807, 7.499, 6.729], [10.143, 7.243, 7.592], [4.354, 6.725, 5.655], [0.328, 7.881, 10.185], [8.398, 3.679, 10.47], [6.051, 3.132, 10.075], [9.003, 0.622, 8.312], [7.481, 0.161, 7.883], [0.284, 7.705, 13.069], [3.932, 4.618, 22.721], [5.082, 2.867, 23.146], [8.11, 8.15, 19.041], [5.362, 3.009, 17.539], [10.58, 6.387, 17.072], [10.373, 9.777, 16.683], [10.332, 2.876, 23.15], [1.386, 9.885, 19.588], [3.888, 2.55, 18.912], [1.402, 2.901, 19.504], [2.64, 2.874, 23.097], [9.349, 6.626, 18.725], [5.402, 4.618, 21.332], [6.901, 2.953, 19.424], [9.589, 4.538, 17.541], [5.401, 8.12, 21.329], [10.328, 9.875, 23.145], [5.353, 9.574, 17.75], [7.886, 9.874, 23.095], [7.928, 8.124, 21.138], [5.403, 1.121, 21.327], [1.271, 2.894, 15.445], [2.637, 9.871, 23.092], [6.661, 9.761, 19.482], [2.77, 1.354, 13.624], [2.681, 1.126, 21.137], [6.888, 8.056, 17.508], [2.679, 8.125, 21.133], [9.624, 7.996, 16.144], [5.079, 9.87, 23.142], [5.076, 6.368, 23.144], [6.192, 1.032, 17.706], [5.527, 6.366, 17.282], [1.267, 9.876, 21.619], [2.394, 1.144, 19.037], [7.93, 4.622, 21.14], [10.328, 6.372, 23.146], [4.469, 4.929, 18.345], [7.885, 6.377, 23.095], [6.794, 4.637, 17.403], [6.52, 2.87, 21.62], [7.817, 1.08, 18.918], [1.27, 2.877, 21.621], [4.298, 10.345, 16.011], [6.836, 6.347, 19.44], [7.932, 1.126, 21.139], [1.792, 6.355, 19.512], [7.889, 2.874, 23.097], [2.67, 4.48, 19.04], [3.93, 8.119, 22.718], [9.18, 8.123, 22.723], [8.057, 4.736, 18.911], [6.516, 6.37, 21.621], [9.183, 4.622, 22.724], [2.636, 6.375, 23.088], [3.935, 1.12, 22.721], [1.221, 8.15, 17.487], [9.038, 5.265, 13.784], [6.518, 9.871, 21.62], [0.151, 8.125, 21.333], [3.688, 2.665, 16.351], [9.238, 0.752, 15.586], [1.359, 0.811, 17.284], [4.705, 5.122, 15.806], [9.184, 1.125, 22.724], [2.509, 8.253, 19.001], [0.153, 1.129, 21.334], [2.681, 4.62, 21.135], [1.265, 6.374, 21.617], [7.308, 5.51, 14.797], [1.792, 5.014, 17.277], [0.151, 4.624, 21.331], [7.582, 7.902, 15.115], [5.886, 4.202, 14.346], [2.329, 6.476, 15.01], [2.668, 4.535, 15.499], [7.113, 9.17, 12.128], [6.394, 2.534, 15.469], [10.317, 5.376, 15.26], [9.876, 3.008, 16.185], [8.586, 0.39, 12.589], [8.841, 3.238, 14.436], [1.377, 9.787, 15.186], [6.686, 2.47, 12.792], [7.687, 1.303, 14.294], [3.76, -0.408, 18.77], [2.55, 1.119, 15.571], [5.314, 8.02, 15.739], [9.034, 2.124, 17.858], [2.022, 8.172, 14.164], [9.074, 9.858, 18.368], [4.298, 7.708, 18.19], [5.762, 5.005, 12.518]]}, "run_times": ["melt and quench of 2 cells with the learned potential PET-MAD, 64 runs (165 atoms): 2,110 to 6,546 s each on 4 vCPUs (AMD EPYC, Intel Xeon).", "r²SCAN relaxation, 128 runs (165 atoms): 109 to 1,124 s each on 16 vCPUs (AMD EPYC, Intel Xeon).", "HSE06 single point, 4 runs (165 atoms): 453 to 757 s each on 16 vCPUs (AMD EPYC)."]}